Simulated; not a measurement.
{"formula": "LiAgMoCl6", "space_group": "P-31c", "property": "refractive index and optical absorption", "method": {"name": "r²SCAN+U by independent particles, moved to HSE06's gap, without excitons, local fields, phonons or spin–orbit coupling", "program": "dft", "known_error": "We have no test on magnets, and in our tests on 54 other crystals with direct gaps over 1.2 eV, it missed the refractive index measured below the gap by 3% on average."}, "notes": ["The onsets share the error of HSE06's gap. In our one test on a magnet of a 4d or 5d metal HSE06's gap was about 2 eV wider than the measured one, and in 44 magnetic insulators of 3d metals it missed by 0.7 eV on average.", "The remaining notes are on the crystal's structure and ground state.", "The gap in r²SCAN+U may be too narrow, but a U on Mo or W can also open a gap in a crystal that is really a metal.", "r²SCAN+U can choose the wrong magnetic order, or give one to a crystal that really has none."], "caution": "Some of these results are doubtful; see the notes after them.", "values": {"refractive_index_at_long_wavelengths": 2.11, "electronic_permittivity": 4.43, "refractive_index_at_589_nm": 2.26, "refractive_index_at_589_nm_by_polarisation": {"across c": 2.23, "along c": 2.31}, "birefringence_at_long_wavelengths": 0.033, "birefringence_at_589_nm": 0.081, "abbe_number": null, "onset_of_direct_absorption_at_1_per_μm_eV": 1.36, "onset_above_band_gap_eV": 0.2, "onset_of_direct_absorption_at_10_per_μm_eV": 3.71, "direct_absorption_at_589_nm_per_μm": 2.6, "efficiency_of_an_ideal_solar_cell_0.5_μm_thick_by_direct_absorption_percent": 25.8}, "structure": {"cell": {"a": 6.348, "c": 11.783}, "sites": [["Li", "2c", "1/3", "2/3", 0.25], ["Ag", "2b", 0, 0, 0], ["Mo", "2d", "2/3", "1/3", 0.25], ["Cl", "12i", 0.017, 0.3628, 0.6329]], "relaxed_in": "r²SCAN+U (U = 2.7 eV on Mo)", "starting_structure": "a calculated one from the Alexandria database"}, "ground_state": {"method": "r²SCAN+U", "program": "dft", "energy_above_hull_meV_per_atom": 21, "magnetic_order": "ferromagnetic", "kind_of_order_is_decided_in_this_method": false}, "notes_on_the_results": {"notes": ["Those differ slightly, which adds to the error of any difference between the runs, and can by itself fail a check.", "Every transition is moved up by 0.66 eV, which makes the least direct gap 1.16 eV, as in HSE06. That is also its band gap.", "The transition across r²SCAN+U's least direct gap, at Γ, is forbidden or nearly so: its Kane energy 2|p|²/m is under 0.01 eV. The first transition at that point whose mean Kane energy is 1 eV or more lies 2.66 eV higher.", "The polarisations' onsets lie close together: their spread, from where one reaches 1 per μm to where all do, is 0.02 eV.", "Up to 8 eV, the mean ε₂, smoothed by 0.1 eV, has 5 peaks, of which the lowest in energy and the most prominent are 0.57 at 1.5 eV, 3.6 at 4.0 eV, 3.1 at 5.2 eV and 3.2 at 7.4 eV.", "Light of 589 nm lies above the direct gap, so the index there is the real part of a complex one, which we haven't tested and which can change fast with the wavelength. The mean index doesn't rise from 656 nm to 486, where it is 2.19 and 2.16, so it has no Abbe number.", "Sunlight (AM1.5G) offers 41.8 mA/cm² above the band gap of 1.16 eV, of which a film 500 nm thick on a mirror, with no reflection at its front, absorbs 32.5. With only the radiative loss of a perfect absorber with that gap, a film's efficiency would be 25.8%. That is as uncertain as the absorption near the edge.", "The shift exceeds the gap that it corrects, so the strength of the absorption near the edge is uncertain. Where that absorption is strong, the index is uncertain too, even at long wavelengths. In a magnet one shift for all transitions is crude, and those within an ion's own shell, which colour many such crystals, are missing.", "The remaining notes are on the crystal's structure and ground state.", "The magnetic order is undecided, since the lowest states are too close to rank with confidence.", "The gap depends on the order: in r²SCAN+U and on the same k-points, another state, with opposed spins and no net moment, has a gap that is 0.22 eV wider."]}, "run_times": {"this_property": ["HSE06 single point with band energies (18 atoms, 32 k-points, bands at 2 k-points, spin-polarised): 2.1 min on 16 vCPUs (AMD EPYC).", "PBEsol+U single point, 2 runs (18 atoms, 12 k-points, spin-polarised): 13 to 14 s each on 4 vCPUs (Intel Xeon).", "PBEsol+U search for the lowest filling of the orbitals (18 atoms, 12 k-points, spin-polarised, light settings): 1.9 min on 4 vCPUs (Intel Xeon).", "HSE06 single point with band energies (18 atoms, 32 k-points, bands at 2 k-points, spin-polarised): 71 s on 32 vCPUs (Intel Xeon).", "r²SCAN+U single point with independent-particle optics (18 atoms, 144 k-points, 167 bands, k·p interpolation between the k-points, spin-polarised): 65 s on 16 vCPUs (Intel Xeon).", "r²SCAN+U single point with independent-particle optics (18 atoms, 144 k-points, 1 k-point for the optics, 37 empty bands, spin-polarised): 25 s on 16 vCPUs (AMD EPYC).", "Together these used 1.8 vCPU-hours."]}}